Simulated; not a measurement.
{"formula": "CaAuIn3", "space_group": "P2_1/m", "property": "Bader charges", "method": {"name": "r²SCAN, with Bader's analysis of the density", "program": "our DFT code", "known_error": "In our tests on over 100 crystals, our DFT code's and VASP's mean charges of an element differed by 0.01 e in the median, and by about 0.3 e at most, in perchlorates, where our DFT code's match a calculation with all the electrons."}, "notes": ["Sites are numbered by element in the order of the structure's list, and are given only where an element's atoms differ by 0.05 e or more.", "A Bader charge is not an oxidation state: in a salt it's usually smaller, and in an alloy it also counts how the atoms share the space.", "Our own script averages the atoms' charges, and gives any maximum of the density on a bond between two like atoms of a non-metal or metalloid to those atoms.", "Electrons between the atoms, as in an electride, count as an atom's unless the density has a maximum there.", "The values leave out spin–orbit coupling."], "caution": "The crystal's structure or ground state is in some doubt; see the notes after the results.", "values": {"mean_charges_e": {"Ca": 1.43, "Au": -1.26, "In": -0.05}, "charges_of_unlike_sites_e": {"In1": -0.26, "In2": 0.05}, "mean_basin_volumes_Å3": {"Ca": 15.8, "Au": 29.6, "In": 27.0}}, "structure": {"cell": {"a": 6.145, "b": 6.345, "c": 7.139, "beta": 114.7}, "sites": [["Ca", "2e", 0.0757, 0.25, 0.355], ["Au", "2e", 0.7013, 0.25, 0.5439], ["In", "2e", 0.1268, 0.25, 0.8734], ["In", "4f", 0.4749, 0.5104, 0.2068]], "relaxed_in": "r²SCAN", "starting_structure": "a calculated one from the Alexandria database"}, "ground_state": {"method": "r²SCAN", "program": "our DFT code", "energy_above_hull_meV_per_atom": 61, "magnetic_order": "none"}, "notes_on_the_results": {"notes": ["The remaining notes are on the crystal's structure and ground state.", "Another structure of this formula, one built by analogy with a form of SrAuIn₃, in space group I4mm, lies 32 meV per atom below the crystal."]}, "run_times": {"this_property": ["Our DFT code, r²SCAN single point with Bader charges (10 atoms, 350 k-points): 23 s on 16 vCPUs (Intel Xeon)."]}}